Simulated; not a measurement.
{"formula": "Zr4InC2Te", "space_group": "P-6m2", "property": "orbital make-up of the electronic states", "method": {"name": "r²SCAN, with Löwdin's projections of the states", "program": "our DFT code", "known_error": "In our tests on 61 crystals, our DFT code and VASP agreed within 0.05 eV on a centre and 1 point on a share nine times in ten, but another choice of orbitals often changes a share by 10 to 60% of itself, and typically moves a centre by 0.1 eV, or by 0.3 for an early metal's d and 0.7 for a metal's p."}, "notes": ["Our DFT code projects the states on free atoms' orbitals, made orthogonal by Löwdin's method, and our own script averages over energy, so counts and shares are approximate.", "A shell's centre is the mean energy of the middle 80% of its filled states, over all its element's atoms, and its marks are the means around their 10% and 90% points. Its count includes its share of the bonds, so a formally empty shell has one too.", "Energies are from the Fermi level, and states are counted down to −17 eV. A shell may have gaps between its marks, so its centre is a mean and needn't be a level. Weight in a distant band can pull a mark far out, and the centre too.", "Densities of states are of both spins, and are converged to about 5%, except beside narrow peaks and in dips. Those at the Fermi level are averaged over about 0.1 eV, so beside a steep edge they take in its tail.", "The rest of the states lies in shells that aren't named, such as most elements' outer s, or in no orbital, as between the atoms. Most metals' empty p shells aren't projected on, so their neighbours' counts and shares take in part of that weight.", "These states are calculated without spin–orbit coupling, which would split In 5p and Te 5p."], "structure": {"cell": {"a": 3.459, "c": 14.153}, "sites": [["Zr", "2g", 0, 0, 0.3467], ["Zr", "2h", "1/3", "2/3", 0.1753], ["In", "1a", 0, 0, 0], ["C", "2i", "2/3", "1/3", 0.2598], ["Te", "1d", "1/3", "2/3", 0.5]], "relaxed_in": "r²SCAN", "starting_structure": "a calculated one from the Open Quantum Materials Database"}, "values": {"filled_shells": {"Zr 4d": {"electrons_per_atom": 2.9, "centre_eV": null, "lower_mark_eV": null, "upper_mark_eV": -0.6}, "In 5s": {"electrons_per_atom": 1.2, "centre_eV": -5.16, "lower_mark_eV": -7.4, "upper_mark_eV": -2.5}, "In 5p": {"electrons_per_atom": 2.2, "centre_eV": -2.05, "lower_mark_eV": null, "upper_mark_eV": -0.7}, "C 2p": {"electrons_per_atom": 3.3, "centre_eV": -3.26, "lower_mark_eV": -4.4, "upper_mark_eV": -2.4}, "Te 5s": {"electrons_per_atom": 1.7, "centre_eV": -12.47, "lower_mark_eV": -13.7, "upper_mark_eV": -9.5}, "Te 5p": {"electrons_per_atom": 4.4, "centre_eV": -4.13, "lower_mark_eV": null, "upper_mark_eV": -1.3}}, "states_at_the_fermi_level_per_eV_per_atom": 0.19, "mean_states_per_eV_per_atom_in_ranges_from_the_fermi_level": {"−1.5 to 0 eV": 0.55, "−0.3 to 0 eV": 0.27, "0 to 0.3 eV": 0.16, "0 to 1.5 eV": 0.39}, "shares_at_the_fermi_level_percent": {"Zr 4d": 78, "In 5p": 8, "Te 5p": 5, "C 2p": 4, "In 5s": 2, "the rest": 4}, "states_at_the_fermi_level_per_eV_per_atom_of_its_element": {"Zr 4d": 0.29, "In 5s": 0.023, "In 5p": 0.12, "C 2p": 0.027, "Te 5s": 0.002, "Te 5p": 0.076}}, "ground_state": {"method": "r²SCAN", "program": "our DFT code", "energy_above_hull_meV_per_atom": 29, "magnetic_order": "none"}, "notes_on_the_results": {"notes": ["Part of Zr 4d lies far down, among the s bands, which pull its lower mark down to −7.7 eV, and can pull its centre too, which comes out at −2.70 eV, so neither is given as a value.", "Part of In 5p lies far down, among the s bands, which pull its lower mark down to −5.9 eV, so that isn't given as a value.", "Part of Te 5p lies far down, among the s bands, which pull its lower mark down to −6.2 eV, so that isn't given as a value.", "Within 1.5 eV of the Fermi level the density of states, per eV and atom and averaged over about 0.1 eV, is highest (0.97) at −1.25 eV. It stays above half of that from −1.53 to −0.63 eV, which reaches beyond those 1.5 eV. Within 1.5 eV of the Fermi level it is lowest (0.15) at +0.15 eV."]}, "run_times": {"this_property": ["Our DFT code, r²SCAN single point with density of states (8 atoms, 432 k-points, 2,420-point k-mesh for the density of states): 54 s on 4 vCPUs (AMD EPYC)."]}}